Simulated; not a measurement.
{"material": "amorphous Sb₂₃Ge₇Se₄₆Te₂₄", "family": "selector and phase-change alloys", "design": {"base": "Se", "second": "Te", "second_percent": 24, "third": "Ge", "third_percent": 7, "fourth": "Sb", "fourth_percent": 23}, "nominal_atomic_percent": {"Ge": 7.0, "Sb": 23.0, "Se": 46.0, "Te": 24.0}, "method": "One cell of this glass, which learned potentials quenched from the melt and DFT then relaxed. One cell's values scatter about the glass's. The melts were cooled under a load, which was chosen to bring six trial glasses near their measured densities. So fast a quench leaves more disorder than a real glass has, and the composition may really crystallise or unmix. VASP then calculated the cells in r²SCAN+rVV10 at one k-point, without spin. A cell counts as relaxed if no force is over 0.15 eV/Å. A learned potential proposes how the ions follow a strain or a field, and directions in which it slides are pinned. That can leave one cell's modulus a fifth too high. The moduli are Voigt's averages, an upper bound. Neighbours are counted within 0.4 Å of the sum of their covalent radii but not across four-membered rings, and their means are over the atoms. The mean bond length averages each kind of bond's median. The formation energy is from the elements' crystals and molecules, whose runs had their own cutoff and k-meshes, with no correction. The electrons' responses are plain r²SCAN's. The spectrum is of independent electrons on a finer mesh, with the empty bands raised by HSE06's shift. Tauc's line is fitted where α is 100,000 to 400,000 per cm. The index is at 1550 nm, from that spectrum alone. The index leaves out the defects' absorption, below the Tauc gap or under 0.25 eV in r²SCAN. A nearly gapless cell's index can be a fifth from the others'.", "check_against_measurements": {"summary": "Against measurements on chalcogenide films and glasses, this method's mean error, and its root-mean-square error in a change, were: density 3% low and 4% (32 cases, and 1 with no value); Young's modulus 14% low and 20% (32 cases); index 7% high and 11% (18 cases); dielectric constant κ 4% high and 24% (8 cases, and 2 with no value); Tauc gap 22% low and 29% (27 cases). Over amorphous materials of all sorts, they were 1% high and 2% for 50 bond lengths, and 1% high and 13% for 53 coordination numbers. Between like materials the Tauc gap did no better than predicting no change. There were too few cases to judge dielectric constant κ. No formation energy or thermal conductivity was compared.", "properties": {"density": {"bar": "met", "least_change_taken_as_resolved": "10%"}, "Young's modulus": {"bar": "missed, with an error in a change of 20%, against a bar of 13% and 44% for predicting no change", "least_change_taken_as_resolved": "22%"}, "refractive index": {"bar": "missed, with an error in a change of 11%, against a bar of 3.5% and 22% for predicting no change", "least_change_taken_as_resolved": "13%"}, "mean bond length": {"bar": "missed, with an error in a change of 2.7% among films, against a bar of 2% and 22% for predicting no change", "least_change_taken_as_resolved": "4%"}, "mean coordination number": {"bar": "missed, with an error in a change of 13% (15% among films), against a bar of 10% and 69% for predicting no change", "least_change_taken_as_resolved": "17%"}}, "failed": {"Tauc gap, between like materials": "an error in a change of 29%, against a bar of 9% and 24% for predicting no change"}}, "doubts": ["Its gap in r²SCAN is under 0.25 eV on the spectrum's finer mesh, and defect levels often inflate such a cell's ε∞, which here is 13.2."], "atoms_in_the_cell": {"Ge": 7, "Sb": 22, "Se": 44, "Te": 23}, "density_g_per_cm3": 5.173, "youngs_modulus_gpa": 17.257, "mean_coordination": 2.417, "mean_bond_length_angstrom": 2.623, "formation_energy_ev_per_atom": -0.095, "refractive_index": 3.555, "tauc_gap_ev": 0.941, "bulk_modulus_gpa": 14.293, "shear_modulus_gpa": 6.643, "electronic_dielectric_constant": 13.154, "hse06_gap_between_levels_at_gamma_ev": 0.668, "failures": [], "structure_from_the_learned_potential": {"cubic_cell_side_angstrom": 14.489, "positions_angstrom": {"Ge": [[7.036, 7.357, 2.852], [4.823, 5.646, 5.222], [8.652, 1.34, 0.166], [14.244, 5.747, 10.222], [0.426, 12.295, 12.43], [3.018, 0.416, 4.288], [1.412, 2.811, 11.402]], "Sb": [[12.753, 9.214, 5.634], [4.11, 5.373, 1.827], [0.383, 6.46, 2.886], [6.159, 10.224, 9.604], [10.504, 5.134, 8.673], [13.893, 9.867, 1.728], [7.665, 12.473, 13.305], [10.294, 11.323, 8.027], [11.739, 6.197, 12.337], [11.328, 11.635, 12.982], [10.673, 7.574, 2.772], [7.057, 6.683, 8.423], [5.112, 13.917, 10.478], [6.332, 1.273, 4.12], [0.506, 6.277, 6.475], [7.739, 8.946, 13.659], [8.812, 14.304, 9.111], [12.575, 0.48, 0.008], [1.898, 2.739, 7.497], [9.156, 13.198, 2.703], [13.672, 12.917, 8.93], [1.355, 2.855, 0.809]], "Se": [[1.889, 6.065, 0.712], [11.914, 12.609, 0.872], [8.91, 5.984, 6.757], [6.775, 5.193, 3.921], [4.612, 0.77, 6.004], [4.927, 1.886, 8.998], [14.304, 3.229, 13.203], [13.456, 7.116, 8.394], [6.749, 14.371, 0.347], [7.563, 6.775, 0.609], [12.582, 4.125, 10.766], [8.519, 8.642, 4.069], [5.482, 11.706, 12.209], [11.847, 10.258, 3.401], [13.591, 10.373, 12.769], [13.238, 7.381, 1.079], [6.728, 8.986, 7.307], [7.178, 10.762, 0.878], [10.415, 9.083, 6.78], [12.171, 6.778, 4.81], [1.332, 9.367, 7.611], [13.529, 14.2, 12.151], [5.093, 5.024, 7.474], [3.085, 4.477, 4.078], [3.963, 7.862, 5.226], [7.045, 13.287, 4.255], [9.593, 1.276, 2.371], [14.139, 7.223, 12.017], [1.38, 12.179, 10.23], [1.094, 9.013, 3.5], [10.219, 0.769, 13.023], [10.332, 13.321, 5.064], [14.07, 12.246, 6.342], [1.991, 4.85, 10.24], [4.285, 1.245, 2.428], [10.25, 7.165, 10.421], [0.875, 1.369, 9.548], [7.462, 0.317, 11.261], [14.125, 3.918, 7.082], [12.352, 10.808, 9.54], [1.096, 1.484, 5.193], [7.423, 3.338, 14.165], [9.953, 4.89, 2.857], [10.871, 1.194, 10.022]], "Te": [[2.549, 9.453, 13.966], [3.468, 1.945, 12.767], [2.41, 12.454, 3.586], [11.94, 0.904, 7.708], [10.6, 9.063, 14.004], [13.596, 3.399, 2.574], [10.294, 2.73, 6.344], [3.152, 11.18, 7.642], [2.891, 7.286, 7.896], [5.194, 3.346, 11.039], [4.283, 11.224, 5.125], [2.325, 12.295, 14.218], [7.814, 2.042, 7.439], [5.376, 7.551, 11.28], [8.674, 4.973, 12.6], [12.833, 13.968, 4.887], [8.293, 3.77, 10.04], [4.55, 8.162, 2.618], [11.44, 4.181, 0.962], [6.098, 12.761, 8.1], [2.9, 8.687, 11.343], [0.9, 0.081, 1.237], [8.867, 10.572, 10.374]]}}, "structure_relaxed_by_dft": {"cubic_cell_side_angstrom": 14.55, "positions_angstrom": {"Ge": [[7.185, 7.387, 2.81], [4.893, 5.699, 5.15], [8.574, 1.262, 0.241], [14.309, 5.75, 10.257], [0.37, 12.515, 12.562], [2.988, 0.379, 4.312], [1.623, 2.756, 11.342]], "Sb": [[12.848, 9.165, 5.61], [4.214, 5.483, 1.757], [0.427, 6.481, 2.753], [6.114, 10.401, 9.606], [10.562, 5.256, 8.673], [14.066, 9.999, 1.876], [7.517, 12.477, 13.298], [10.442, 11.276, 8.116], [11.772, 6.33, 12.36], [11.369, 11.675, 13.046], [10.772, 7.506, 2.716], [7.02, 6.827, 8.439], [4.993, 14.181, 10.56], [6.344, 1.216, 4.256], [0.516, 6.23, 6.465], [7.766, 8.88, 13.586], [8.807, 14.223, 9.2], [12.339, 0.495, 0.044], [1.955, 2.738, 7.388], [9.1, 13.168, 2.736], [13.6, 12.983, 9.133], [1.699, 2.758, 0.477]], "Se": [[2.013, 6.206, 0.603], [11.78, 12.668, 0.92], [8.814, 5.915, 6.84], [6.842, 5.215, 3.829], [4.53, 0.731, 6.067], [5.068, 2.101, 9.095], [14.539, 3.142, 13.112], [13.559, 7.107, 8.396], [6.722, 14.307, 0.449], [7.696, 6.75, 0.559], [12.596, 4.205, 10.854], [8.688, 8.625, 4.055], [5.255, 11.884, 12.233], [11.898, 10.264, 3.44], [13.712, 10.537, 13.092], [13.398, 7.615, 0.994], [6.767, 9.115, 7.329], [7.016, 10.651, 0.71], [10.52, 9.066, 6.83], [12.252, 6.722, 4.757], [1.363, 9.315, 7.902], [13.382, 14.288, 12.239], [5.164, 5.045, 7.397], [3.129, 4.57, 3.963], [4.062, 7.917, 5.181], [7.046, 13.281, 4.37], [9.556, 1.204, 2.413], [14.16, 7.355, 11.957], [1.31, 12.262, 10.392], [1.096, 8.949, 3.667], [10.109, 0.689, 13.114], [10.326, 13.374, 5.072], [13.923, 12.193, 6.536], [1.996, 4.868, 10.209], [4.32, 1.173, 2.5], [10.194, 7.222, 10.45], [1.157, 1.268, 9.486], [7.411, 0.309, 11.35], [14.204, 3.906, 7.184], [12.432, 10.761, 9.729], [1.066, 1.484, 5.195], [7.345, 3.213, 14.175], [10.06, 4.815, 2.707], [10.922, 1.116, 10.078]], "Te": [[2.472, 9.696, 14.288], [3.63, 2.054, 12.803], [2.324, 12.457, 3.712], [11.9, 0.83, 7.705], [10.609, 9.11, 14.089], [13.828, 3.325, 2.374], [10.33, 2.721, 6.385], [3.128, 11.191, 7.801], [2.954, 7.225, 7.852], [5.883, 3.919, 10.617], [4.19, 11.273, 5.274], [2.372, 12.899, 14.222], [7.859, 1.992, 7.509], [5.09, 7.748, 11.335], [8.795, 4.782, 12.783], [12.85, 13.91, 4.949], [8.659, 3.429, 10.236], [4.743, 8.269, 2.576], [11.629, 4.091, 0.854], [6.079, 12.947, 8.183], [2.683, 8.93, 11.706], [0.808, 0.098, 1.312], [8.838, 10.678, 10.427]]}}, "run_times": ["melt and quench on a learned NEP in LAMMPS, and an anneal on PET-MAD-S 1.6, 6 runs (96 to 104 atoms): 781 to 891 s each on 4 vCPUs (AMD EPYC).", "r²SCAN+rVV10 relaxation in VASP, 6 runs (96 to 104 atoms): 628 to 3,211 s each on 16 vCPUs (AMD EPYC, Intel Xeon).", "r²SCAN response to a field in VASP, 2 runs (96 atoms): 2,443 to 3,496 s each on 16 vCPUs (AMD EPYC, Intel Xeon).", "r²SCAN+rVV10 force constants in VASP (96 atoms): 533 s on 16 vCPUs (Intel Xeon).", "r²SCAN+rVV10 elastic constants in VASP, 6 runs (96 to 104 atoms): 723 to 2,102 s each on 16 vCPUs (AMD EPYC, Intel Xeon).", "HSE06 levels in VASP, 4 runs (96 to 104 atoms): 171 to 218 s each on 16 vCPUs (AMD EPYC, Intel Xeon).", "r²SCAN optical spectrum in VASP, 4 runs (96 to 104 atoms): 343 to 856 s each on 16 vCPUs (AMD EPYC, Intel Xeon).", "r²SCAN response to a field in VASP, with no result, 2 runs: 134 to 146 s each on 16 vCPUs (AMD EPYC)."]}